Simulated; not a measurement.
{"formula": "Ba4BiS2", "space_group": "Cmcm", "property": "band gap", "method": {"name": "HSE06, without phonons or spin–orbit coupling", "program": "dft", "known_error": "We have no test on such magnets, and in our tests on 44 magnetic insulators of 3d metals HSE06 missed the measured gap by 0.7 eV on average."}, "notes": ["The least direct gap is taken within one spin.", "Spin–orbit coupling, which is left out, may narrow or close this gap.", "In our tests on 266 insulators with bismuth, it took 0.45 eV off the gap in the median, and up to 1.7.", "HSE06 with spin–orbit coupling isn't set up here for magnets.", "Coordinates of k are in the reciprocal axes of the conventional cell.", "The remaining notes are on the crystal's structure and ground state.", "r²SCAN+rVV10 can give a metal moments that are too large, or that the real one lacks, and can choose the wrong order."], "caution": "The crystal's structure or ground state is in some doubt; see the notes after the results.", "values": {"band_gap_eV": 0.06, "gap_type": "between opposite spins", "valence_top_at": "zone-boundary point k = (0, 1, 0)", "conduction_bottom_at": "zone-boundary point k = (0, 1, 0)", "least_direct_gap_eV": 0.33, "least_direct_gap_at": "zone-boundary point k = (0, 1, 0)", "band_gap_with_spin_orbit_eV": null}, "structure": {"cell": {"a": 4.741, "b": 14.951, "c": 15.361}, "sites": [["Ba", "4a", 0, 0, 0], ["Ba", "4c", 0, 0.4409, 0.25], ["Ba", "8f", 0, 0.2672, 0.6195], ["Bi", "4c", 0, 0.1144, 0.25], ["S", "8f", 0, 0.3673, 0.056]], "relaxed_in": "r²SCAN+rVV10", "starting_structure": "a calculated one from the Alexandria database"}, "ground_state": {"method": "r²SCAN+rVV10", "program": "dft", "energy_above_hull_meV_per_atom": 53, "band_gap_eV": 0.0, "band_gap_with_spin_orbit_eV": 0.0, "magnetic_order": "ferromagnetic", "kind_of_order_is_decided_in_this_method": false}, "notes_on_the_results": {"notes": ["The valence top is in the majority spin, and the conduction bottom in the other.", "The remaining notes are on the crystal's structure and ground state.", "The magnetic order is undecided, since a rougher run with opposed spins, which are slight within the atomic spheres, ended near or below parallel spins and wasn't followed up.", "The ground state's bands, in r²SCAN+rVV10, touch or overlap only slightly, and that functional can close a real gap.", "Spin–orbit coupling takes the ground state's density of states at the Fermi level from 0.09 to 0.06 per eV per atom."]}, "run_times": {"this_property": ["HSE06 single point with band energies, 2 runs (14 atoms, 24 k-points, spin-polarised): 2.7 min (bands at 5 k-points) and 4.4 min (bands at 4 k-points) on 32 vCPUs (AMD EPYC)."]}}